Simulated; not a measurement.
{"formula": "Y2Ru3Ge5", "space_group": "Ibam", "property": "electric field gradients and quadrupole couplings", "method": {"name": "r²SCAN", "program": "dft", "known_error": "In our tests on 74 crystals, 83 quadrupole couplings of various elements lay typically 10% from the measured ones, and within 25% four times in five, though small ones can be far off."}, "notes": ["The gradients are for atoms at rest. Vzz is the tensor's principal value of largest size. A coupling is the size of eQVzz/h, for the isotope's tabulated quadrupole moment Q (Stone, IAEA, INDC(NDS)-0833, 2021). A site's number counts its element's sites in the structure's order."], "caution": "Some of these results are doubtful; see the notes after them.", "values": {"sites": {"Y": {"Vzz_1e21_V_per_m2": 3.46, "asymmetry": 0.27}, "Ru1": {"Vzz_1e21_V_per_m2": 6.4, "asymmetry": 0.77, "isotope": "101Ru", "quadrupole_coupling_size_MHz": 71.2, "highest_NQR_line_MHz": 19.6}, "Ru2": {"Vzz_1e21_V_per_m2": -4.48, "asymmetry": 0.59, "isotope": "101Ru", "quadrupole_coupling_size_MHz": 49.9, "highest_NQR_line_MHz": 14.1}, "Ge1": {"Vzz_1e21_V_per_m2": -15.5, "asymmetry": 0.32, "Vzz_axis": "along b", "isotope": "73Ge", "quadrupole_coupling_size_MHz": 73.6, "highest_NQR_line_MHz": 12.2}, "Ge2": {"Vzz_1e21_V_per_m2": 10.9, "asymmetry": 0.73, "Vzz_axis": "at 71° to its shortest bond (to Ru)", "isotope": "73Ge", "quadrupole_coupling_size_MHz": 51.5, "highest_NQR_line_MHz": 8.2}, "Ge3": {"Vzz_1e21_V_per_m2": -14.2, "asymmetry": 0.56, "Vzz_axis": "at 17° to its shortest bond (to Ru)", "isotope": "73Ge", "quadrupole_coupling_size_MHz": 67.4, "highest_NQR_line_MHz": 11.0}}}, "structure": {"cell": {"a": 9.82, "b": 12.41, "c": 5.753}, "sites": [["Y", "8j", 0.2311, 0.3613, 0], ["Ru", "4a", 0, 0, 0.25], ["Ru", "8j", 0.0923, 0.6469, 0], ["Ge", "4b", 0.5, 0, 0.25], ["Ge", "8g", 0, 0.208, 0.25], ["Ge", "8j", 0.1741, 0.0889, 0]], "relaxed_in": "r²SCAN", "starting_structure": "a calculated one from the Materials Project"}, "ground_state": {"method": "r²SCAN", "program": "dft", "energy_above_hull_meV_per_atom": 0, "magnetic_order": "none"}, "notes_on_the_results": {"notes": ["By Löwdin's projections, Ge1's p orbital along the axis of Vzz holds 1.08 electrons, and the two across it 0.86 each on average; Ge2's p orbital along the axis of Vzz holds 0.81 electrons, and the two across it 0.99 each on average; Ge3's p orbital along the axis of Vzz holds 1.07 electrons, and the two across it 0.88 each on average. These counts move charge from anions to cations, so they compare only between sites with like neighbours, and to about 0.03 electron. In our tests such counts followed large changes of a gradient, but not always those of about 10%.", "At Y, Ru1 and Ru2, a coarser mesh of k-points may change the gradient by up to a quarter, or by 0.04 × 10²¹ V/m² where it is small.", "The remaining notes are on the crystal's structure and ground state.", "Learned potentials relaxed some other structures of this formula and put them higher, and DFT didn't calculate them, so one may still be lower."]}, "run_times": {"this_property": ["r²SCAN single point with electric field gradients, 2 runs (20 atoms): 16 s (288 k-points) and 26 s (576 k-points) on 16 vCPUs (AMD EPYC).", "r²SCAN single point (20 atoms, 288 k-points): 25 s on 16 vCPUs (AMD EPYC).", "Together these used 18 vCPU-minutes."]}}